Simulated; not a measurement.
{"step": "SiClF3* → SiClF2* + F*", "face": "PtSi(011)", "about": "Part of a network of reactions for the thermal atomic layer deposition of PtSi on itself. The slab was cut from the crystal at rev-vdW-DF2's lattice (a = 5.657, b = 3.626, c = 5.967 Å), and is 8.2 Å thick, with its lowest 50% of atoms held and Si outermost. In rev-vdW-DF2 it had the lowest surface energy of 37 endings of 9 low-index faces that aren't polar, each in its smallest cell, at chemical potentials midway between those of the film's equilibria with its two neighbouring solids. In rev-vdW-DF2's tests of this slab with Cl, CO and an adatom, a finer k-mesh than the energies' moved an energy of adsorption by up to 0.02 eV (1.4%), and more held layers by 0.11 eV (9.7%), where the percentages are of those energies' mean size.", "method": "Plane-wave PAW DFT in our DFT code. rev-vdW-DF2 made the structures and vibrations, from starts that learned potentials proposed, and r²SCAN+rVV10, optB88-vdW and RPBE are single points on those structures. optB88-vdW is close kin to rev-vdW-DF2, so their agreement shows little, and RPBE has no dispersion, so it binds large fragments too weakly. A star marks what is adsorbed. Each fragment is alone in its cell on a clean face, where a film that grows is crowded and rough. Energies are electronic, with no zero-point energy unless they say so. The slab is Pt48Si48, with its lowest 48 atoms held, in a cell of 1.58 nm² by 27.5 Å, with a dipole correction. Its k-mesh is 2×2 shifted for structures and 2×2 shifted for energies, which are extrapolated from a Gaussian smearing of 0.2 eV. Each energy had a search for lower electronic states. rev-vdW-DF2's also tested for a magnet, and the other methods have spin only where it found one. Wavenumbers are with the slab held still, so by the reduced mass the stretch of a bond to one of its atoms is too low, by up to about half where that atom is much the lighter. Reactants and products are each at their lowest found, and apart, from runs that aren't among those timed here. For a metal complex that any cycle doses, a whole silane, H2, O2, O3 and N2O, that is only among the forms in which it lands from the gas. Free molecules and solids were relaxed in rev-vdW-DF2 too, in cells and meshes of their own, and each method has one cutoff for them and the slab. Atoms count as bonded within 1.22 times the sum of their covalent radii plus 0.1 Å, and hollows of different stacking aren't told apart.", "search": "The learned potential PET-MAD began 18 scans and 40 guesses with the bonds half made, and refined the lowest, which it also tried at 24 other places. Another learned potential climbed from 32 copies of the lowest tops. DFT tried 4 of the lowest paths, and a lower one may exist. Moves between sites and conformers are taken to be faster than the step. One calculator jumped between all these structures, which is the likely cause of any warning on its trajectory's energy.", "known_errors": ["Against 15 barriers of small molecules on Ru, Rh, Ir and NiAl, derived from measurements (three are those of functionals that match molecular beams, one of them RPBE), the mean absolute error was 0.41 eV (46% of the mean size) in rev-vdW-DF2, 0.50 (55%) in r²SCAN+rVV10, 0.35 (39%) in optB88-vdW and 0.16 (18%) in RPBE. On average rev-vdW-DF2 put the 7 from the gas 0.56 eV (77%) too low, the 5 splittings on the surface 0.29 eV (31%) too low and the 3 recombinations 0.28 eV (22%) too high. In rev-vdW-DF2, 29 differences between them of over 0.2 eV (0.87 on average) were 58% off, and 86% had the right sign. So rev-vdW-DF2 missed our pass mark (0.2 eV and 25%, with differences under 50% off and 85% right in sign). RPBE met it. Trends between faces are barely tested. No measured case had a halogen, a precursor or a large ligand, or was on Mo or a silicide.", "A random 162 steps were searched again on PET-MAD alone, about three times as hard and from another seed. In rev-vdW-DF2 its top was over 0.1 eV lower (about 14% of a typical barrier) in 24, and that much higher in 11. Only 10 of the lower ones were converged saddles that lead to the products, and those were at most 0.5 eV lower.", "As a test of the program alone, VASP made r²SCAN+rVV10 single points on the same structures for 1099 steps of smaller fragments without spin. Its barriers differed from our DFT code's by a mean 0.004 eV (0.6% of their mean size), and by at most 0.03."], "outcome": "The top is a saddle that was converged on DFT's forces, with a negative curvature along its mode. DFT relaxations from its two sides gave the structures before and after it. Those could stop at 0.05 eV/Å, so either may be a shelf and no true minimum.", "top_above_the_reactants_eV": {"rev-vdW-DF2": 0.91, "r²SCAN+rVV10": 0.94, "optB88-vdW": 0.94, "RPBE": 1.06, "range": "0.15 eV, 16% of their mean size (0.03 eV without RPBE)"}, "top_above_the_free_molecule_eV": {"rev-vdW-DF2": 0.64, "r²SCAN+rVV10": 0.61, "optB88-vdW": 0.58, "RPBE": 1.2, "range": "0.62 eV, 82% of their mean size (0.06 eV without RPBE)", "signs": "agree"}, "reaction_energy_eV": {"rev-vdW-DF2": -1.14, "r²SCAN+rVV10": -1.34, "optB88-vdW": -1.1, "RPBE": -1.09, "range": "0.25 eV, 21% of their mean size (0.24 eV without RPBE)", "signs": "agree"}, "rates": {"about": "By transition-state theory, at kT/h over the highest in free energy of the top and the two sides, with no tunnelling, diffusion or count of equivalent paths. Where two fragments meet, a constant is per site, and is to be multiplied by both coverages. The adsorbate's atoms vibrate harmonically on a rigid slab, with imaginary modes and those under 50 cm⁻¹ raised to that, which understates the entropy of what is loosely bound.", "°C": [200, 300, 400], "forward": {"rev-vdW-DF2_zero_point_change_to_the_top_eV": -0.05, "rev-vdW-DF2_prefactor_over_the_top_at_300_°C_per_s": "6.9e+11", "log10_rate_constant_per_s": {"rev-vdW-DF2": [2.6, 4.3, 5.4], "r²SCAN+rVV10": [2.3, 4.0, 5.2], "optB88-vdW": [2.3, 4.0, 5.2], "RPBE": [1.0, 2.9, 4.3], "range": [1.6, 1.4, 1.1], "range_without_RPBE": [0.3, 0.3, 0.2]}}, "backward": {"rev-vdW-DF2_zero_point_change_to_the_top_eV": -0.02, "rev-vdW-DF2_prefactor_over_the_top_at_300_°C_per_s": "3.3e+12", "log10_rate_constant_per_s": {"rev-vdW-DF2": [-9.1, -5.3, -2.6], "r²SCAN+rVV10": [-11.6, -7.3, -4.4], "optB88-vdW": [-9.0, -5.2, -2.6], "RPBE": [-10.2, -6.2, -3.4], "range": [2.6, 2.1, 1.8], "range_without_RPBE": [2.6, 2.1, 1.8]}}, "from_the_gas": {"about": "Of an ideal gas that is trapped at every collision, and then either leaves or takes this step, on 15 sites a nm².", "collisions_per_site_and_s_at_10_Pa": [7400.0, 6700.0, 6200.0], "log10_chance_per_collision": {"rev-vdW-DF2": [-10.8, -9.4, -8.4], "r²SCAN+rVV10": [-10.5, -9.2, -8.2], "optB88-vdW": [-10.1, -8.8, -7.9], "RPBE": [-16.7, -14.4, -12.6], "range": [6.6, 5.6, 4.7], "range_without_RPBE": [0.7, 0.6, 0.5]}}}, "in_rev-vdW-DF2": {"apart": {"SiClF3*": "no bond to the slab", "F*": "F to 1 Si", "SiClF2*": "Si to 1 Si"}, "along_the_path": {"before": {"eV_against_the_top_on_the_structures_mesh": -0.85, "parting_Si2–F3_Å": 1.58, "bonded": "no bond to the slab"}, "top": {"eV_against_the_top_on_the_structures_mesh": 0.0, "parting_Si2–F3_Å": 1.78, "bonded": "Si to 1 Si; F to 1 Si"}, "after": {"eV_against_the_top_on_the_structures_mesh": -2.02, "parting_Si2–F3_Å": 4.1, "bonded": "Si to 1 Si; F to 1 Si"}}, "at_the_top": {"bonds_to_the_slab_Å": {"Si2–Si(s)": [2.52], "F3–Si(s)": [2.07]}, "own_bonds_Å": {"F1–Si2": 1.61, "Si2–F3": 1.78, "Si2–F4": 1.62, "Si2–Cl5": 2.11}, "bader_charge_e": -0.47, "bader_charges_e": {"F1": -0.83, "Si2": 2.81, "F3": -0.87, "F4": -0.86, "Cl5": -0.71}, "work_function_eV": {"clean": 5.07, "with_it": 5.7}, "largest_move_of_a_slab_atom_Å": 0.17, "wavenumbers_cm-1": "157i 20 28 62 89 105 165 204 271 314 388 410 496 800 826", "structure_Å": "F1 0.00 0.00 3.82; Si2 -0.42 -0.57 2.37; F3 -0.21 1.09 1.76; F4 0.87 -1.53 2.17; Cl5 -2.28 -1.31 3.03; Si(s) -1.17 -1.16 0.04; Si(s) -0.03 2.01 -0.09"}}, "notes": ["SiClF3* is taken as it lands from the gas, with no full bond from its Si to the slab. A form with one may be much lower, and may be the one in which it lands on another face.", "In RPBE the reactant lies above the free molecule at this structure, so that method's rates here mean little."], "run_times": ["a search for a fragment's poses with the learned potential PET-MAD (101 atoms): 455 s on 16 vCPUs (AMD EPYC).", "a search for a step's saddles with the learned potential PET-MAD (101 atoms): 1,176 s on 16 vCPUs (AMD EPYC).", "rev-vdW-DF2 search for a saddle and its ends in our DFT code, with the learned potential PET-MAD choosing the steps, 2 runs (101 atoms): 1,212 to 1,256 s each on 16 vCPUs (AMD EPYC, Intel Xeon).", "rev-vdW-DF2 relaxation of a slab in our DFT code (96 atoms): 43 s on 16 vCPUs (AMD EPYC).", "rev-vdW-DF2 single point on a slab in our DFT code, with a search for lower electronic states, 3 runs (96 to 101 atoms): 36 to 662 s each on 16 vCPUs (AMD EPYC, Intel Xeon).", "r²SCAN+rVV10 single point on a slab in our DFT code, with a search for lower electronic states, 2 runs (96 to 101 atoms): 139 to 187 s each on 16 vCPUs (AMD EPYC).", "optB88-vdW single point on a slab in our DFT code, with a search for lower electronic states, 2 runs (96 to 101 atoms): 39 to 90 s each on 16 vCPUs (AMD EPYC, Intel Xeon).", "RPBE single point on a slab in our DFT code, with a search for lower electronic states, 2 runs (96 to 101 atoms): 25 to 56 s each on 16 vCPUs (AMD EPYC, Intel Xeon).", "searches for saddles and their ends with a learned potential, and not DFT (101 atoms): 8 s on one shared H100.", "rev-vdW-DF2 force constants of an adsorbate by finite differences in our DFT code (101 atoms): 2,107 s on 16 vCPUs (Intel Xeon)."]}